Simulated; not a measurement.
{"formula": "Na4LiCoF8", "space_group": "Cmmm", "property": "refractive index and optical absorption", "method": {"name": "r²SCAN+U by independent particles, moved to HSE06's gap, without excitons, local fields, phonons or spin–orbit coupling", "program": "dft", "known_error": "We have no test on magnets, and in our tests on 54 other crystals with direct gaps over 1.2 eV, it missed the refractive index measured below the gap by 3% on average."}, "notes": ["In a magnet one shift for all transitions is crude, and those within an ion's own shell, which colour many such crystals, are missing.", "The onsets share the error of HSE06's gap. In our tests on 44 magnetic insulators of 3d metals, HSE06 missed the measured gap, mostly an edge of absorption, by 0.7 eV on average, and was usually too wide.", "The remaining notes are on the crystal's structure and ground state.", "In our tests on five chlorides and bromides, the gap in r²SCAN with a U was up to 1.5 eV too narrow. We have tested no fluoride, whose gap may be several eV too narrow.", "r²SCAN+U can choose the wrong magnetic order, or give one to a crystal that really has none."], "caution": "Some of these results are doubtful; see the notes after them.", "values": {"refractive_index_at_long_wavelengths": 1.38, "electronic_permittivity": 1.91, "refractive_index_at_589_nm": 1.4, "refractive_index_at_589_nm_by_polarisation": {"along a": 1.4, "along b": 1.38, "along c": 1.42}, "birefringence_at_long_wavelengths": 0.035, "birefringence_at_589_nm": 0.04, "abbe_number": 37, "onset_of_direct_absorption_at_1_per_μm_eV": 4.53, "onset_above_band_gap_eV": 0.42, "onset_of_direct_absorption_at_10_per_μm_eV": 4.6, "direct_absorption_at_589_nm_per_μm": 0, "efficiency_of_an_ideal_solar_cell_0.5_μm_thick_by_direct_absorption_percent": 0.0}, "structure": {"cell": {"a": 6.508, "b": 9.038, "c": 6.315}, "sites": [["Na", "8m", 0.25, 0.25, 0.2398], ["Li", "2a", 0, 0, 0], ["Co", "2d", 0, 0, 0.5], ["F", "4i", 0, 0.2122, 0], ["F", "4j", 0, 0.217, 0.5], ["F", "8o", 0.1976, 0, 0.2772]], "relaxed_in": "r²SCAN+U (U = 2.3 eV on Co)", "starting_structure": "a calculated one, made by putting other elements into a structure from the Materials Project or the Crystallography Open Database and relaxing it with the learned potential PET-OMat"}, "ground_state": {"method": "r²SCAN+U", "program": "dft", "energy_above_hull_meV_per_atom": 36, "magnetic_order": "antiferromagnetic", "kind_of_order_is_decided_in_this_method": false}, "notes_on_the_results": {"notes": ["Every transition is moved up by 1.45 eV, which makes the least direct gap 4.11 eV, as in HSE06. That is also its band gap.", "The transition across r²SCAN+U's least direct gap is forbidden or nearly so: its Kane energy 2|p|²/m is under 0.01 eV. No transition at that point up to 3.0 eV higher has a mean Kane energy of 1 eV.", "Direct absorption that is under 1 per μm, but can still matter in a thick piece, begins at the least direct gap of 4.11 eV.", "Some polarisation reaches 1 per μm at 4.27 eV, but from 4.33 to 4.51 eV none does, and only at 4.62 eV do they all. By axis, it is first reached at 4.27 eV along a, 4.62 eV along b and 4.52 eV along c. In between, the strongest absorption falls back to 0.01 per μm, at 4.38 eV.", "Up to 11 eV, the mean ε₂, smoothed by 0.1 eV, has 6 peaks, of which the lowest in energy and the most prominent are 0.60 at 5.1 eV, 1.1 at 5.8 eV, 1.3 at 6.9 eV and 1.7 at 7.9 eV.", "A weaker band lies below the main absorption, and the onset at 1 per μm may be either's.", "The remaining notes are on the crystal's structure and ground state.", "The magnetic order is undecided, since the lowest states are too close to rank with confidence."]}, "run_times": {"this_property": ["HSE06 single point (28 atoms, 32 k-points, spin-polarised): 69 s on 16 vCPUs (Intel Xeon).", "r²SCAN+U single point with independent-particle optics (28 atoms, 96 k-points, 48-point k-mesh for the optics, 203 bands, k·p interpolation between the k-points, spin-polarised): 48 s on 16 vCPUs (AMD EPYC).", "r²SCAN+U single point with independent-particle optics (28 atoms, 96 k-points, 1 k-point for the optics, 54 empty bands, spin-polarised): 46 s on 16 vCPUs (Intel Xeon).", "Together these used 43 vCPU-minutes."]}}